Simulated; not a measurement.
{"material": "amorphous SiO₂/largely crystalline HfO₂ with an oxide layer of 75% Ce and 25% Dy", "family": "dipole layers between amorphous silica and largely crystalline hafnia", "design": {"dopant": "Ce", "codopant": "Dy", "share": 25}, "added_cations_1e14_per_cm2": {"Ce": 5.44, "Dy": 1.81}, "method": "Learned potentials made this structure. NEP89 quenched the two films, and PET-MAD relaxed them, and then, with every mass set to 25 u, melted the middle of the stack at 5000 K, held it at 3200 K for 4.5 ps, cooled it to 1400 K in 9 ps and then to 100 K, and relaxed it. r²SCAN in our DFT code at 500 eV (PAW, Γ point, dipole correction) then relaxed it for up to 12 steps, towards 0.12 eV/Å. Atoms tagged 0 stayed where the potentials put them, and those tagged 2 moved as one body. The undoped stacks' and crystalline oxides' values were calculated beforehand in our DFT code, with the same PAW files. A threshold shift is the vacuum step of a blank, which is the same stack with a layer of HfO₂, less this stack's. The learned potential is poor for open 4f shells, so it melted Y in place of Dy, and only the DFT relaxation tells the two apart. There Dy is trivalent, with its 4f electrons held in the core, so their levels are left out of the gap.", "check_against_measurements": "This method missed its check: for six elements, differences between mean shifts were 0.32 V off, where 0.25 was allowed and predicting no change gives 0.44. That supports a large change's direction, and not its size. The other quantities are unchecked. No measured shift was compared for Ce. Measured with Dy alone, in other stacks: about −0.25 V from a 1 nm cap, of which an unknown share reached the interface (Van Elshocht et al., Journal of Vacuum Science and Technology B 27, 209, 2009).", "limits": "There is no silicon channel, gate metal or fixed charge, and the layer was put at the interface by hand. The potentials have no explicit long-range electrostatics. PET-MAD's energies favour large dipoles more than r²SCAN's do, so it probably exaggerates differences between layers. The slab's free faces can set its gap. The melt's height is fixed by an assumed volume for each oxide, which the added thickness mostly repeats.", "note": "This is one small glass. Its step scatters from glass to glass by 0.6 to 1.2 V, depending on the layer, so only the mean of many is a prediction. A state's shares are as our DFT code divides it among the atoms, and another division would give other shares.", "caution": "Some of these results are doubtful; see the notes after them.", "zero_of_the_shifts": "The blank only adds HfO₂ to HfO₂, which should shift nothing, yet its vacuum step lies 0.26 ± 0.05 V from that of the stack with no layer, for an unknown cause. So the zero of these shifts is unsure by about that much, and those from the blank were mostly more negative than the measured ones.", "threshold_shift_of_all_cells_V": {"mean": -0.391, "standard_error": 0.057, "cells": 126, "mean_from_the_stack_with_no_layer": -0.13}, "r2SCAN": {"vacuum_step_hafnia_less_silica_eV": -0.833, "slab_gap_eV": 1.678, "highest_filled_state_shares": {"O": 0.95, "Si": 0.0, "Hf": 0.04, "Ce": 0.0, "Dy": 0.0}, "lowest_empty_state_shares": {"O": 0.04, "Si": 0.0, "Hf": 0.0, "Ce": 0.96, "Dy": 0.0}, "threshold_shift_V": -0.752, "largest_force_left_eV_per_angstrom": 0.534, "dopants": {"Ce": {"effective_coordination_number": 5.04, "oxygen_bond_angstrom": 2.219, "share_of_its_oxygens_on_Si": 0.29, "share_of_its_oxygens_on_Hf": 0.5}, "Dy": {"effective_coordination_number": 4.83, "oxygen_bond_angstrom": 2.223, "share_of_its_oxygens_on_Si": 0.56, "share_of_its_oxygens_on_Hf": 0.22}}, "Si_O_Si_bridges": 43, "oxygens_on_one_Si": 10, "O_O_bonds": 0}, "structure_from_the_learned_potentials": {"cell_angstrom": [10.5, 10.5, 29.0], "elements": "O O Si O O O O Si O O O Si O O O Si O Si Si O O O O O O O Si O Si Si O O O Si O O Si O Si O Si O O O O Si O O Si O Si O O O O Si O O Si O O Si Si O O Si Si O Si Si O O O Hf O Hf O Hf Hf Hf Hf Hf O O O O O Hf O O O O O O O Hf O Hf O Hf O Hf O O Hf O Hf O Hf O O O Hf O O O O Hf O O O O O Hf O Hf Hf O O O Hf O Hf O O O O Hf O Hf O O O O O O Ce O Ce O O O Dy O Ce O O Dy O O O Ce Ce O Ce O O", "tags": "01110110011110011111010011011001010100000110011000001100011110110000110111122212122222121112121122212221112212111122212212121121121111112222212111111111111111111111111", "positions_angstrom": [[8.967, 6.445, 8.062], [8.716, 5.788, 15.165], [0.689, 2.559, 11.063], [4.945, 6.667, 9.73], [9.405, 0.626, 7.948], [2.873, 3.155, 14.062], [8.929, 4.605, 10.057], [9.169, 3.607, 6.193], [5.308, 5.463, 5.234], [6.322, 1.858, 13.812], [0.618, 5.112, 14.258], [2.35, 7.778, 15.789], [6.287, 6.429, 11.984], [7.286, 8.563, 7.826], [1.901, 3.538, 7.475], [1.787, 10.317, 10.857], [8.294, 10.198, 10.154], [2.052, 4.337, 8.846], [9.604, 10.19, 9.237], [2.824, 9.79, 9.725], [4.008, 9.13, 7.315], [3.628, 4.676, 8.976], [6.119, 5.39, 7.667], [0.86, 5.498, 8.735], [6.027, 0.296, 11.064], [7.294, 8.874, 12.297], [3.455, 10.267, 8.31], [7.841, 3.267, 11.993], [4.768, 6.554, 11.362], [6.698, 5.622, 6.115], [3.082, 10.198, 5.153], [0.366, 10.336, 10.166], [2.336, 0.606, 7.486], [7.562, 7.387, 11.712], [7.866, 4.524, 5.768], [1.756, 1.348, 11.469], [9.377, 0.523, 6.321], [7.292, 7.122, 5.759], [1.704, 3.716, 5.872], [3.676, 7.601, 5.019], [1.979, 0.696, 5.892], [2.635, 7.892, 14.137], [4.136, 7.937, 11.922], [3.804, 6.419, 7.199], [4.608, 0.813, 8.833], [7.797, 2.123, 13.265], [6.98, 2.37, 9.696], [8.884, 2.026, 5.869], [8.414, 7.812, 8.736], [9.402, 3.874, 7.778], [4.685, 5.792, 8.39], [0.396, 0.261, 5.744], [1.578, 3.431, 10.06], [8.295, 0.739, 12.554], [2.661, 4.949, 5.31], [9.754, 5.168, 8.683], [0.123, 4.007, 5.511], [9.709, 2.192, 10.373], [7.48, 10.281, 11.531], [1.986, 9.39, 12.143], [7.743, 7.482, 10.127], [7.172, 8.71, 6.192], [8.305, 3.076, 10.402], [4.588, 2.354, 11.067], [8.358, 9.813, 5.823], [4.127, 9.036, 5.698], [3.829, 6.07, 5.616], [2.122, 2.226, 5.316], [3.291, 8.846, 12.954], [5.506, 1.518, 10.079], [5.762, 9.239, 5.526], [9.76, 8.676, 8.708], [5.627, 9.673, 18.242], [2.649, 0.357, 16.584], [5.466, 4.494, 18.222], [3.922, 9.4, 22.446], [0.421, 5.519, 23.926], [2.169, 1.564, 23.549], [3.955, 8.307, 18.664], [7.418, 4.156, 22.456], [5.73, 5.735, 19.83], [2.17, 6.816, 23.554], [9.16, 5.566, 21.974], [7.422, 7.964, 23.981], [9.158, 0.315, 21.963], [0.42, 7.962, 23.977], [0.454, 9.646, 20.29], [0.42, 4.153, 22.451], [7.359, 9.648, 20.239], [0.356, 6.931, 20.047], [5.417, 1.873, 18.241], [5.673, 8.286, 22.165], [3.868, 1.699, 20.177], [2.169, 5.565, 21.971], [3.979, 6.894, 20.135], [0.403, 8.381, 18.577], [7.418, 2.711, 23.978], [7.42, 9.402, 22.446], [9.166, 3.04, 22.162], [9.132, 5.737, 19.816], [9.169, 8.286, 22.162], [0.419, 9.401, 22.448], [7.414, 0.269, 23.92], [0.389, 4.397, 20.293], [7.452, 8.434, 18.427], [0.511, 1.694, 20.037], [9.166, 1.565, 23.548], [5.668, 3.039, 22.165], [2.168, 0.568, 19.909], [5.671, 5.568, 21.972], [7.457, 6.965, 19.855], [9.359, 4.501, 18.209], [0.451, 3.159, 18.535], [3.924, 9.627, 20.263], [3.921, 0.266, 23.919], [2.172, 3.036, 22.159], [0.42, 2.709, 23.972], [9.192, 0.558, 19.787], [5.667, 0.316, 21.961], [3.92, 7.96, 23.976], [7.423, 4.477, 20.282], [2.17, 8.286, 22.162], [3.503, 8.769, 16.444], [5.672, 6.815, 23.559], [0.554, 3.607, 16.488], [3.925, 3.174, 18.744], [5.668, 1.562, 23.549], [4.3, 1.0, 15.796], [7.05, 8.262, 16.377], [0.412, 0.268, 23.919], [5.681, 0.542, 19.81], [2.432, 6.162, 15.943], [2.162, 5.823, 19.896], [4.994, 5.742, 14.758], [8.904, 6.802, 12.348], [9.41, 1.839, 18.158], [7.417, 5.519, 23.936], [9.169, 6.816, 23.558], [3.917, 2.708, 23.978], [3.92, 4.152, 22.453], [2.167, 0.313, 21.966], [8.917, 2.765, 14.23], [3.92, 5.518, 23.928], [5.585, 7.094, 18.184], [4.198, 10.03, 13.519], [2.202, 7.248, 18.425], [10.49, 5.727, 16.361], [0.363, 3.354, 12.406], [9.25, 4.936, 13.21], [7.082, 3.971, 16.177], [7.314, 0.865, 16.478], [2.122, 9.784, 18.327], [0.701, 2.583, 14.578], [3.837, 5.379, 11.934], [6.414, 5.93, 16.169], [1.345, 0.681, 15.266], [9.286, 7.086, 18.043], [4.284, 1.705, 13.124], [9.187, 9.599, 18.375], [2.225, 4.395, 18.466], [2.332, 1.837, 18.042], [6.02, 10.197, 15.717], [3.042, 5.246, 13.949], [7.435, 1.621, 19.83], [7.418, 2.826, 17.862], [0.86, 8.132, 16.361], [3.974, 4.394, 20.361]]}, "structure_after_r2SCAN": {"cell_angstrom": [10.5, 10.5, 29.0], "elements": "O O Si O O O O Si O O O Si O O O Si O Si Si O O O O O O O Si O Si Si O O O Si O O Si O Si O Si O O O O Si O O Si O Si O O O O Si O O Si O O Si Si O O Si Si O Si Si O O O Hf O Hf O Hf Hf Hf Hf Hf O O O O O Hf O O O O O O O Hf O Hf O Hf O Hf O O Hf O Hf O Hf O O O Hf O O O O Hf O O O O O Hf O Hf Hf O O O Hf O Hf O O O O Hf O Hf O O O O O O Ce O Ce O O O Dy O Ce O O Dy O O O Ce Ce O Ce O O", "tags": "01110110011110011111010011011001010100000110011000001100011110110000110111122212122222121112121122212221112212111122212212121121121111112222212111111111111111111111111", "positions_angstrom": [[8.967, 6.445, 8.062], [8.894, 6.086, 14.739], [0.75, 2.477, 11.03], [4.945, 6.667, 9.736], [9.405, 0.626, 7.948], [2.989, 3.104, 14.028], [8.958, 4.607, 10.06], [9.169, 3.607, 6.193], [5.308, 5.463, 5.234], [6.465, 1.986, 13.93], [0.768, 5.046, 14.238], [2.542, 7.758, 15.798], [6.327, 6.496, 12.007], [7.286, 8.563, 7.826], [1.901, 3.538, 7.475], [1.778, 10.226, 10.839], [8.312, 10.25, 10.192], [2.056, 4.333, 8.843], [9.593, 10.202, 9.239], [2.842, 9.746, 9.714], [4.008, 9.13, 7.315], [3.627, 4.68, 8.973], [6.119, 5.39, 7.667], [0.86, 5.498, 8.735], [6.055, 0.373, 11.138], [7.365, 8.913, 12.322], [3.455, 10.267, 8.31], [7.888, 3.316, 11.972], [4.806, 6.636, 11.378], [6.698, 5.622, 6.115], [3.082, 10.198, 5.153], [0.395, 10.366, 10.093], [2.336, 0.606, 7.486], [7.6, 7.44, 11.671], [7.866, 4.524, 5.768], [1.794, 1.255, 11.458], [9.377, 0.523, 6.321], [7.292, 7.122, 5.759], [1.704, 3.716, 5.872], [3.676, 7.601, 5.019], [1.979, 0.696, 5.892], [2.733, 7.852, 14.128], [4.226, 8.061, 11.897], [3.804, 6.419, 7.199], [4.608, 0.813, 8.833], [7.906, 2.236, 13.277], [7.016, 2.371, 9.677], [8.884, 2.026, 5.869], [8.414, 7.812, 8.736], [9.402, 3.874, 7.778], [4.685, 5.792, 8.39], [0.396, 0.261, 5.744], [1.608, 3.367, 10.021], [8.334, 0.805, 12.601], [2.661, 4.949, 5.31], [9.754, 5.168, 8.683], [0.123, 4.007, 5.511], [9.734, 2.188, 10.376], [7.517, 10.337, 11.58], [1.846, 9.166, 12.041], [7.628, 7.542, 10.075], [7.172, 8.71, 6.192], [8.335, 3.073, 10.389], [4.634, 2.428, 11.031], [8.358, 9.813, 5.823], [4.127, 9.036, 5.698], [3.829, 6.07, 5.616], [2.122, 2.226, 5.316], [3.209, 8.843, 12.89], [5.524, 1.54, 10.068], [5.762, 9.239, 5.526], [9.75, 8.678, 8.739], [6.069, 9.717, 18.254], [2.918, 0.31, 16.53], [5.877, 4.436, 18.248], [4.388, 9.371, 22.433], [0.886, 5.489, 23.913], [2.635, 1.534, 23.536], [4.362, 8.306, 18.628], [7.883, 4.127, 22.443], [6.15, 5.742, 19.803], [2.636, 6.786, 23.541], [9.626, 5.537, 21.961], [7.888, 7.934, 23.968], [9.624, 0.286, 21.95], [0.886, 7.932, 23.964], [0.901, 9.652, 20.278], [0.886, 4.123, 22.438], [7.805, 9.65, 20.231], [0.797, 6.938, 20.042], [5.902, 1.824, 18.1], [6.139, 8.256, 22.152], [4.351, 1.695, 20.134], [2.635, 5.536, 21.958], [4.437, 6.896, 20.087], [0.82, 8.385, 18.575], [7.883, 2.682, 23.965], [7.885, 9.372, 22.433], [9.632, 3.01, 22.149], [9.578, 5.819, 19.866], [9.635, 8.256, 22.149], [0.885, 9.372, 22.434], [7.88, 0.24, 23.907], [0.922, 4.39, 20.313], [7.9, 8.46, 18.478], [1.003, 1.702, 20.051], [9.631, 1.536, 23.535], [6.134, 3.01, 22.152], [2.622, 0.549, 19.905], [6.137, 5.538, 21.959], [7.852, 6.976, 19.907], [9.958, 4.592, 18.323], [0.96, 3.172, 18.55], [4.357, 9.612, 20.234], [4.387, 0.237, 23.906], [2.637, 3.007, 22.146], [0.886, 2.68, 23.958], [9.651, 0.6, 19.809], [6.133, 0.287, 21.948], [4.386, 7.931, 23.963], [7.887, 4.45, 20.202], [2.636, 8.257, 22.149], [3.756, 8.709, 16.392], [6.137, 6.786, 23.546], [0.791, 3.628, 16.47], [4.368, 3.147, 18.71], [6.134, 1.532, 23.536], [4.549, 1.006, 15.714], [7.474, 8.498, 16.389], [0.878, 0.239, 23.906], [6.132, 0.559, 19.821], [2.56, 6.144, 15.96], [2.611, 5.796, 19.882], [5.228, 5.678, 14.844], [9.033, 6.858, 12.099], [9.829, 1.966, 18.294], [7.882, 5.49, 23.923], [9.634, 6.787, 23.545], [4.382, 2.679, 23.965], [4.386, 4.123, 22.44], [2.633, 0.284, 21.953], [9.039, 2.937, 14.186], [4.386, 5.489, 23.915], [6.04, 7.128, 18.134], [3.87, 10.193, 13.369], [2.626, 7.252, 18.434], [10.426, 5.654, 16.301], [0.479, 3.288, 12.372], [9.518, 5.023, 12.981], [8.085, 4.905, 16.758], [7.962, 1.496, 16.437], [2.531, 9.779, 18.316], [0.823, 2.585, 14.569], [3.842, 5.517, 12.008], [6.808, 6.408, 15.963], [1.475, 0.731, 15.406], [9.633, 7.145, 18.085], [4.43, 1.715, 13.087], [9.614, 9.67, 18.375], [2.718, 4.382, 18.421], [2.759, 1.816, 18.003], [6.504, 10.809, 16.107], [3.239, 5.205, 14.076], [7.847, 1.644, 19.879], [7.921, 3.102, 18.086], [1.103, 8.18, 16.422], [4.416, 4.378, 20.34]]}, "notes_on_the_results": {"known_limit": "Where our DFT code holds a lanthanide's 4f shell in the core, it uses pslibrary's PAW files with an added f projector. That projector was set by agreement with VASP, so a repeat in VASP isn't wholly independent. "}, "run_times": ["melt and quench of 2 cells with the learned potential PET-MAD, 64 runs (167 atoms): 2,269 to 6,037 s each on 4 vCPUs (AMD EPYC, Intel Xeon).", "r²SCAN relaxation in our DFT code, 127 runs (167 atoms): 453 to 4,989 s each on 16 vCPUs (AMD EPYC, Intel Xeon).", "HSE06 single point in our DFT code, 4 runs (167 atoms): 740 to 1,771 s each on 16 vCPUs (Intel Xeon).", "r²SCAN relaxation in our DFT code, with no result as it passed its time limit: 21,604 s on 16 vCPUs (Intel Xeon)."]}